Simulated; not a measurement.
{"formula": "Sr2Pd3AuZn4", "space_group": "P-4m2", "property": "plasma frequency and Fermi velocity", "method": {"name": "r²SCAN", "program": "The DFT code and BoltzTraP2 26.3.1", "known_error": "In our tests on 28 metals, its plasma frequencies missed the measured ones by 13% in the median and were mostly too high, most of all in the magnets Fe and FeSn, at 1.7 and 2.6 times the measured."}, "notes": ["BoltzTraP2 interpolated the bands from 252 irreducible k-points. The sums over the Fermi surface are at 300 K, without spin–orbit coupling. The plasma frequency is Drude's, unscreened. All electrons are taken to have one mean free path λ, which isn't calculated. Correlations that make electrons heavier are left out."], "structure": {"cell": {"a": 4.449, "c": 10.145}, "sites": [["Sr", "2g", 0, 0.5, 0.2484], ["Pd", "1a", 0, 0, 0], ["Pd", "2g", 0, 0.5, 0.6208], ["Au", "1b", 0.5, 0.5, 0], ["Zn", "1c", 0.5, 0.5, 0.5], ["Zn", "1d", 0, 0, 0.5], ["Zn", "2g", 0, 0.5, 0.8694]], "relaxed_in": "r²SCAN", "starting_structure": "a calculated one from the Alexandria database"}, "values": {"plasma_frequency_eV": 4.28, "rms_fermi_velocity_1e5_m_per_s": 6.31, "resistivity_times_mean_free_path_1e-16_ohm_m2": 18.4, "lowest_plasma_frequency_eV": 2.75, "highest_plasma_frequency_eV": 4.86, "resistivity_times_mean_free_path_along_best_axis_1e-16_ohm_m2": 14.9, "resistivity_times_mean_free_path_along_worst_axis_1e-16_ohm_m2": 35.7}, "ground_state": {"method": "r²SCAN", "program": "dft", "energy_above_hull_meV_per_atom": 46, "magnetic_order": "none"}, "notes_on_the_results": {"notes": ["The plasma frequency is 4.86 eV in the ab plane and 2.75 along c, with a root mean square of 4.28. On their own k-mesh, these sums have 0.35 states per eV and atom at the Fermi level.", "The resistivity times λ is 14.9 × 10⁻¹⁶ Ω m² in the ab plane and 35.7 along c, with a harmonic mean of 18.4."]}, "run_times": {"this_property": ["r²SCAN single point with band energies (10 atoms, 256 k-points, bands at 50 k-points): 25 s on 4 vCPUs (AMD EPYC).", "r²SCAN single point with band energies, 4 runs (10 atoms, 256 k-points): from 17 s (bands at 252 k-points) to 34 s (bands at 320 k-points) on 16 vCPUs (AMD EPYC), summing to 1.7 min.", "BoltzTraP2, band interpolation and Boltzmann transport, 3 runs (10 atoms, 9 bands): from 7 s (115 irreducible k-points) to 11 s (50 irreducible k-points) on 4 vCPUs (Intel Xeon), summing to 25 s.", "Together these used 30 vCPU-minutes."]}}